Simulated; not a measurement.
{"formula": "Au2InAlTe4", "space_group": "I-4", "property": "surface energy and band edges", "of": {"face": "(1 0 2)", "terminations": ["Te, with Au2InAlTe3 at 0.12 Å beneath it as cut", "Au2InAlTe3, with Te at 0.12 Å beneath it as cut"]}, "method": {"name": "r²SCAN+rVV10 on a slab, with HSE06 for the band edges that are marked so", "program": "dft", "known_error": "In our tests on ten faces, ionisation energies were on average 0.4 eV off in HSE06 and 0.8 in r²SCAN, and up to 1.1 and 1.7 too low (MgO), and seven faces' affinities 0.3 and 0.4 eV off on average, and up to 0.9 and 1.2; the surface energy is untested."}, "notes": ["The cut breaks 3.6 Au–Te (2.72 to 2.73 Å), 1.8 Al–Te (2.64 Å) and 1.8 In–Te (2.81 Å) bonds per nm², for the two new faces together.", "The slab's two sides differ, so its energy and stress are their means, and any pair of numbers is in the order of the terminations.", "The slab is bare and stoichiometric. A learned potential (PET-OMat) chose its cut and starting positions, from which r²SCAN+rVV10 relaxed it, with its middle held. A reconstruction may have been missed.", "The remaining notes are on the crystal's structure and ground state.", "The ground state's two gaps alone don't show whether spin–orbit coupling has inverted the bands.", "Without spin–orbit coupling, a narrow gap in r²SCAN+rVV10 of a compound of Sb, Te, Hg or Tl can be too wide as well as too narrow.", "With spin–orbit coupling a gap in r²SCAN+rVV10 is usually too narrow, unless the bands are inverted, so it needn't be nearer the real one than the gap without."], "caution": "Some of these results are doubtful; see the notes after them.", "structure": {"cell": {"a": 6.312, "c": 12.503}, "sites": [["Au", "2a", 0, 0, 0], ["Au", "2c", 0, 0.5, 0.25], ["In", "2b", 0, 0, 0.5], ["Al", "2d", 0, 0.5, 0.75], ["Te", "8g", 0.2375, 0.2502, 0.8694]], "relaxed_in": "r²SCAN+rVV10", "starting_structure": "a calculated one from the Open Quantum Materials Database", "slab": {"atoms": 64, "thickness_A": 17.8, "surface_cell": {"a": 6.31, "b": 17.77, "gamma": 90.0}}}, "values": {"mean_surface_energy_J_per_m2": 0.34, "ionisation_energy_eV": [4.97, 5.01], "electron_affinity_eV": [4.77, 4.8], "ionisation_energy_hse06_eV": [5.21, 5.26], "electron_affinity_hse06_eV": [4.59, 4.63], "mean_tensile_surface_stress_averaged_over_directions_N_per_m": 0.4, "outer_atoms_move_out_from_slab_middle_A": [{"Te": 0.18}, {"In": -0.81, "Al": -1.51, "Au": -0.63, "Te": {"least": -0.17, "greatest": 0.57}}]}, "ground_state": {"method": "r²SCAN+rVV10", "program": "dft", "energy_above_hull_meV_per_atom": 46, "magnetic_order": "none"}, "notes_on_the_results": {"notes": ["Relaxing forms new Au–Al bonds of 2.60 Å.", "It moves In atoms by up to 1.6 Å, so the values are of a face that has rearranged, and may no longer end as it was cut.", "The values leave out spin–orbit coupling, which takes the crystal's gap from 0.21 to 0.05 eV, and can move both band edges. If it inverts the bands, the real face may have states that cross the gap.", "Another cut of this face, which the learned potential puts about as low or lower, wasn't calculated to the end or failed a check."]}, "run_times": {"this_property": ["The learned potential PET-OMat, first guess at the structure, which DFT may not use (8 atoms): 7 s on 4 vCPUs (Intel Xeon).", "The learned potential PET-OMat, screening and relaxations of candidate slabs, 4 runs (at most 128 atoms): from 27 s (1 face) to 5.1 min (14 faces) on 16 vCPUs, summing to 8.2 min.", "r²SCAN+rVV10 single point, 22 runs: from 11 s (8 atoms, 160 k-points) to 7.0 min (64 atoms, 10 k-points, cell with vacuum) on 16 vCPUs, summing to 39 min.", "r²SCAN+rVV10 single point, 3 runs (8 atoms): from 25 s (128 k-points) to 40 s (160 k-points) on 4 vCPUs (Intel Xeon), summing to 98 s.", "r²SCAN+rVV10 relaxation in a fixed cell, 7 runs (cell with vacuum): from 38 s (24 atoms, 12 k-points, 6 steps) to 6.3 min (64 atoms, 8 k-points, 9 steps) on 16 vCPUs, summing to 14 min.", "r²SCAN+rVV10 single point with band energies, 3 runs (cell with vacuum): from 71 s (32 atoms, 20 k-points, bands at 20 k-points) to 4.3 min (40 atoms, 16 k-points, bands at 20 k-points) on 16 vCPUs, summing to 9.4 min.", "r²SCAN+rVV10 single point with band energies (8 atoms, 75 k-points, bands at 1 k-point): 15 s on 4 vCPUs (Intel Xeon).", "HSE06 single point, 2 runs: 18 s (8 atoms, 75 k-points) and 1.9 min (40 atoms, 3 k-points, cell with vacuum) on 16 vCPUs.", "HSE06 single point with band energies (8 atoms, 75 k-points, bands at 3 k-points): 53 s on 16 vCPUs (AMD EPYC).", "Together these used 20 vCPU-hours.", "These runs were for 7 cuts of its faces together."]}}